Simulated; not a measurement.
{"formula": "Ca3Cd3PdO8", "space_group": "R-3m", "property": "spin–orbit splittings at the band edges", "method": {"name": "r²SCAN with spin–orbit coupling", "program": "dft", "known_error": "In our tests on 11 semiconductors with no atom heavier than tellurium, r²SCAN's split-off energies were typically 5% under the measured ones (in Carrier and Wei, arXiv:cond-mat/0403409), while its gaps are usually too narrow, and its spin splittings have had only one test against measurement (Sakano et al., arXiv:1205.3005)."}, "notes": ["The bands, and so the gap, were made self-consistent with spin–orbit coupling, with no atom moved.", "The crystal has an inversion, which with time reversal keeps every level twofold, so no band's spins are split.", "Coordinates of k are in the reciprocal axes of the conventional cell.", "The remaining notes are on the crystal's structure and ground state.", "The gap of an oxide of Zn, Cd, In or tetravalent Sn in r²SCAN is often half the real one."], "structure": {"cell": {"a": 6.664, "c": 16.016}, "sites": [["Ca", "9d", 0.5, 0, 0.5], ["Cd", "9e", 0.5, 0, 0], ["Pd", "3a", 0, 0, 0], ["O", "6c", 0, 0, 0.2487], ["O", "18h", 0.1457, 0.8543, 0.0722]], "relaxed_in": "r²SCAN", "starting_structure": "a calculated one from the Alexandria database"}, "values": {"r²SCAN_gap_without_the_coupling_eV": 1.87, "r²SCAN_gap_with_the_coupling_eV": 1.85, "valence_top_at": "zone-boundary point k = (0, 0, 1.5)", "conduction_bottom_at": "zone-boundary point k = (0, 0.5, 1)", "valence_spin_splitting_meV": 0, "valence_spin_splitting_coefficient_α_eV_Å": 0, "conduction_spin_splitting_meV": 0, "conduction_spin_splitting_coefficient_α_eV_Å": 0}, "ground_state": {"method": "r²SCAN", "program": "dft", "energy_above_hull_meV_per_atom": 0, "magnetic_order": "none"}, "notes_on_the_results": {"notes": ["Without the coupling, neither edge is a threefold level that lies clear of the other bands, so no split-off energy is given."]}, "run_times": {"this_property": ["r²SCAN+SOC single point with band energies (15 atoms, 50 k-points, with a search for the band edges over many further k-points): 11 s on 16 vCPUs (AMD EPYC)."]}}